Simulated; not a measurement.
{"formula": "Cs2ZnGeS4", "space_group": "Fddd", "property": "relaxed structure and formation energy", "method": {"name": "r²SCAN+rVV10", "program": "dft"}, "notes": ["A learned potential took the relaxation's first steps, and DFT finished it. No distortion of lower symmetry was looked for, except any that an order of spins or orbitals brings, so the crystal may be unstable against one.", "The hull is built from a list of measured and predicted phases of these elements, in the same method. Most of those were relaxed by a learned potential and then loosely by DFT, which in a few left the potential's cell as it was.", "The formation energy is relative to bcc Cs, hcp Zn, diamond Ge and orthorhombic S₈.", "Our list of phases has no other structure of this formula, so none was compared.", "The gap in r²SCAN+rVV10 is typically 20 to 30% too narrow, by our tests."], "values": {"formation_energy_eV_per_atom": -1.12, "energy_above_hull_meV_per_atom": 0, "cohesive_energy_eV_per_atom": 3.57, "band_gap_eV": 3.2, "gap_is_direct": true, "least_direct_gap_eV": 3.2, "density_g_per_cm3": 3.67, "volume_Å3_per_atom": 30.06, "magnetic_order": "none", "dimensions_of_bonding": 3, "is_polar": false, "nearest_neighbours_Å": {"Ge–S": 2.22, "Zn–S": 2.35, "Cs–S": 3.59}, "neighbours": {"Cs": "8 S at 3.59 to 3.77 Å", "Zn": "4 S at 2.35 Å [ZnS₄ tetrahedron, angles 95 to 118°]", "Ge": "4 S at 2.22 Å [GeS₄ tetrahedron, angles 103 to 114°]", "S": "1 Ge at 2.22 Å, 1 Zn at 2.35 Å (Ge–S–Zn 81°) and 4 Cs at 3.59 to 3.77 Å"}, "shortest_distances_of_other_pairs_Å": {"Zn–Ge": 2.97}, "lowest_mixture_of_other_formulas": [{"formula": "Cs2GeS3", "space_group": "C2/m", "share_of_atoms": 0.75, "formation_energy_eV_per_atom": -1.163, "structure_is_by_analogy": true}, {"formula": "ZnS", "space_group": "F-43m", "share_of_atoms": 0.25, "formation_energy_eV_per_atom": -0.973, "structure_is_from": "the Materials Project"}], "energy_above_that_mixture_meV_per_atom": -4}, "structure": {"origin_choice": 2, "cell": {"a": 5.941, "b": 13.399, "c": 24.167}, "sites": [["Cs", "16g", 0.125, 0.125, 0.446], ["Zn", "8a", 0.125, 0.125, 0.125], ["Ge", "8b", 0.125, 0.125, 0.625], ["S", "32h", 0.1085, 0.2845, 0.9265]], "relaxed_in": "r²SCAN+rVV10", "before_relaxation": {"source": "a calculated one from the Alexandria database", "space_group": "Fddd", "origin_choice": 2, "cell": {"a": 6.026, "b": 14.125, "c": 24.741}, "sites": [["Cs", "16g", 0.125, 0.125, 0.4463], ["Zn", "8a", 0.125, 0.125, 0.125], ["Ge", "8b", 0.125, 0.125, 0.625], ["S", "32h", 0.1067, 0.2871, 0.9251]]}}, "notes_on_the_results": {"notes": ["Through its 4 S, Zn shares edges with 2 Ge. Through its 4 S, Ge shares edges with 2 Zn. That count leaves out Cs.", "The relaxed crystal is itself among the listed phases, one from Alexandria.", "No moments survive from a start with parallel spins.", "The band gap is direct, at Γ. The valence bands are as high at a point near k = (0.5, 0.04, 0.06), to within 0.01 eV. Here k is in the reciprocal axes of the conventional cell."], "on_the_method": {"known_error": "On compounds with a large volume per atom in our tests, it missed measured formation enthalpies by 0.06 eV per atom and volumes by 1.7% on average. Its competing phases and elements may have used any of our builds. Put on one zero, their energies agreed within 0.13 meV per atom in nine of ten, but about one magnetic run in fifty ended in another state."}}, "run_times": {"relaxation_and_ground_state": ["The learned potential PET-MAD, first guess at the structure, which DFT may not use (16 atoms): 15 s on 4 vCPUs (AMD EPYC).", "r²SCAN+rVV10 single point (16 atoms, 20 k-points, spin-polarised): 34 s on 4 vCPUs (Intel Xeon).", "r²SCAN+rVV10 single point (16 atoms, 80 k-points): 19 s on 16 vCPUs (Intel Xeon).", "r²SCAN+rVV10 relaxation (16 atoms, 20 k-points, 5 steps): 13 s on 16 vCPUs (Intel Xeon).", "r²SCAN+rVV10 single point with band energies, 2 runs (16 atoms, 20 k-points): 11 s (bands at 45 k-points) and 12 s (bands at 19 k-points) on 16 vCPUs (Intel Xeon).", "r²SCAN+rVV10 single point with band energies (16 atoms, 20 k-points, bands at 15 k-points): 30 s on 4 vCPUs (Intel Xeon).", "Together these used 20 vCPU-minutes."]}}